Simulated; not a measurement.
{"defect": "interstitial O", "place": "1.3 Å from the electrode's outer plane at interface 2", "stack": "amorphous Al₂O₃ between Mo(110) electrodes", "series": ["Interstitial O, in a stack of amorphous Al₂O₃ between Mo(110) electrodes, by its depth", "Interstitial O at the interface, for amorphous Al₂O₃ between electrodes, by the electrode", "Interstitials at interface 2, in a stack of amorphous Al₂O₃ between Mo(110) electrodes, by the element"], "model": "The clean cell has 245 atoms and an area of 112 Å², with sides of 10.3 and 10.9 Å. It repeats the electrode and the oxide with no vacuum, so it's a shorted capacitor with two interfaces, whose outer planes of metal are 18.4 Å apart. The electrode is 5 atomic planes of bcc Mo(110). It has r²SCAN's lattice. The oxide has its exact formula, with no further oxygen for the electrode. So thin a glass lies partly in layers along the electrodes. The learned potential PET-MAD melted the oxide and cooled it over 19 ps to its bulk's density, with springs that kept the electrode whole and the layers from mixing. r²SCAN took the lowest of 3 such stacks, moved oxygen between its faces and its middle to let out a frozen charge, tried 56 local disturbances on it (none of the last round lowered it by over 0.06 eV), and relaxed its atoms and period. It is one model, and a real interface has many structures. A barrier comes from a straight line through the oxide's inner potentials, extended towards the metal, though in a glass they can bend. ", "method": "Plane-wave PAW DFT, with waves that fade out about a cutoff of 510 eV and end at 561, a shifted 2×2×1 k-mesh and 0.2 eV of Gaussian smearing, extrapolated to none. The meta-GGA r²SCAN relaxed all the atoms. The screened hybrid HSE06, the meta-GGA LAK and the GGA PBEsol are single points on its structures. Each functional's last run had a search for lower electronic states, and a free spin unless a note says otherwise. A hybrid gives the oxide the widest gap of these, and is the least suited to the metal. The learned potential PET-MAD tried it in 14 voids of this region, and relaxed 30 more starts around the best. r²SCAN relaxed 4 of the resulting forms. Before r²SCAN's lowest form was chosen, another learned potential relaxed 64 distortions of the best so far, and r²SCAN relaxed 3 of the new forms that it gave. The lattice is the clean stack's. Every formation energy includes r²SCAN's step to a 4×4×1 mesh, which is +0.01 eV. The oxide's band edges are its bulk's in the same functional, lined up by the potential at its inner atoms. A glass's lie in the tails of its bands. The cell is neutral, so any charge on the defect comes from the electrodes, whose Fermi level sets it. Every value is for this cell's 8.9 × 10¹³ defects per cm², with no correction to a lone defect. Inside the oxide that density favours smaller charges, lowers a positive defect's levels and raises a negative one's. No value has vibrations or temperature.", "known_errors": "Against 10 measured barriers for electrons, in stacks with stoichiometric interfaces, HSE06 was 1.34 eV off on average (42% of their size), mostly too low. That failed our check, as it did no better between like cases than predicting no change. Against 8 measured barriers for electrons, in stacks with oxidised interfaces, HSE06 was 0.80 eV off on average (25% of their size), mostly too low. That failed our check, as it did no better between like cases than predicting no change. A defect's shift of the barrier had the measured sign in 9 of 9 cases in HSE06, as a median over sites, though 7 of those medians were under 0.1 eV. No formation energy or size of a shift was checked. Where this model's barriers differ from a real gate's, a defect inside the oxide can take another charge there, and its energy differs by about its charge times that. In r²SCAN, doubling the cell's area (at one k-point) lowered the formation energies of charged defects inside the oxide by 0.07 to 0.21 eV in HfO₂ (four cases, averaging 3.5% of their mean size) and by 0.4 to 0.5 eV in SiO₂ (three, 23%). It moved two in amorphous Al₂O₃ by −0.1 and +0.7 eV, the second of which had rebuilt the small cell's glass, and two at an interface by up to 0.06 eV. A harder search, from other random starts, agreed within 0.02 eV in 22 of 23 sampled cases, and lowered one O vacancy in a glass by 1.4 eV (23%). Both used only PET-MAD. Further starts from another learned potential lowered 5 of 50 cases by over 0.1 eV, by a median of 0.4 eV (19%) and up to 4.8, and the method says whether this case had those. No search annealed, so a lower form can still be missed, above all in a glass.", "notes": ["The barrier's shift is this form's, and not the defect's in general. In r²SCAN another form is 0.09 eV higher, and at this cell's density shifts it by +0.00 eV instead of +0.11.", "In LAK the program warned that some Bader basins are unstable, as they can be in a metal, so those atoms' charges are less sure."], "conventions": "A formation energy exchanges atoms with O₂ molecules. Edges and peaks count from the Fermi level, and the near atoms' places from the defect, with z rising through the oxide from interface 1 to 2. The barrier runs from the Fermi level to the oxide's conduction edge. The bands' shift fades towards a far electrode because the two are shorted. The barrier's shift follows that of the bands back to the nearer interface, and a positive one raises the electrode's effective work function. A peak is one in the density of Kohn–Sham states on the oxide's atoms near the defect, between −5 and +2.8 eV, and isn't a charge transition level. An orbital of both spins that lay wholly on those atoms would count as two states.", "formation_energy_eV": {"HSE06": -3.72, "LAK": -3.83, "r²SCAN": -3.89, "PBEsol": -3.82}, "electron_barrier_of_the_clean_interface_eV": {"HSE06": 1.73, "LAK": 1.45, "r²SCAN": 1.39, "PBEsol": 0.98}, "shift_of_that_barrier_eV": {"HSE06": 0.1, "LAK": 0.12, "r²SCAN": 0.11, "PBEsol": 0.09}, "agreement_of_the_functionals": {"formation_energy": "the same sign in all, with a spread of 0.17 eV, or 4% of its mean size", "shift_of_the_barrier": "the same sign in all, with a spread of 0.03 eV, or 29% of its mean size"}, "relaxed_structure": {"r²SCAN": {"bonds_angstrom": {"O246": {"Al157": 2.01, "Mo14": 2.02, "Mo15": 2.05, "Mo10": 2.17}}, "new_bonds_between_host_atoms_angstrom": {"Mo13–O137": 2.25}, "largest_move_of_a_host_atom_angstrom": {"within 5 Å": 0.29, "beyond": 0.45}, "near_atoms_angstrom": {"O246": [0.0, 0.0, 0.0], "Al157": [0.11, 0.35, -1.97], "Mo14": [1.12, -1.0, 1.35], "Mo15": [-1.59, -0.09, 1.3], "Mo10": [0.86, 1.74, 0.97], "O164": [1.04, 1.71, -1.23], "O121": [-1.7, 0.04, -1.96], "O124": [0.78, -1.24, -2.4], "O229": [-2.28, -1.73, 0.05], "Al108": [-2.47, 1.41, -0.96], "Al239": [1.93, -2.02, -1.23], "Al240": [-2.44, -1.54, -1.7], "Mo16": [-1.26, -2.96, 1.33], "Mo11": [-1.84, 2.64, 1.36], "Mo30": [-0.34, 0.86, 3.5], "O145": [-1.61, 2.55, -2.08], "Mo9": [3.42, 1.17, 1.39]}}}, "other_minima_without_the_electronic_search": {"r²SCAN": [{"eV_higher": 0.09, "bonded_to": "two Al and one Mo"}, {"eV_higher": 0.14, "bonded_to": "three Mo and one Al"}, {"eV_higher": 0.6, "bonded_to": "three Mo"}, {"eV_higher": 0.65, "bonded_to": "three Mo and one Al"}]}, "electrons": {"HSE06": {"oxide_edges_nearest_the_defect_in_the_clean_stack_eV": {"valence": -3.71, "conduction": 1.73}, "those_edges_as_the_layer_of_defects_shifts_them_eV": {"valence": -3.66, "conduction": 1.78}, "peaks_that_it_adds_in_that_gap": "none found", "bader_electrons_gained_by_the_electrode": -1.01, "bader_charges": {"O246": -1.3, "Al157": 2.58, "Mo14": 0.17, "Mo15": 0.46, "Mo10": 0.46}, "their_changes_from_the_clean_stack": {"Al157": 0.01, "Mo14": 0.28, "Mo15": 0.3, "Mo10": 0.32}, "spin_on_the_near_atoms_muB": 0.0, "shift_of_the_oxide's_bands_eV_by_distance_from_that_interface": {"4 Å": 0.05, "7 Å": 0.08, "9 Å": 0.04, "12 Å": 0.02, "14 Å": 0.0}}, "LAK": {"oxide_edges_nearest_the_defect_in_the_clean_stack_eV": {"valence": -3.03, "conduction": 1.45}, "those_edges_as_the_layer_of_defects_shifts_them_eV": {"valence": -2.97, "conduction": 1.51}, "peaks_that_it_adds_in_that_gap": "none found", "bader_electrons_gained_by_the_electrode": -0.97, "bader_charges": {"O246": -1.31, "Al157": 2.6, "Mo14": 0.2, "Mo15": 0.48, "Mo10": 0.44}, "their_changes_from_the_clean_stack": {"Al157": 0.01, "Mo14": 0.28, "Mo15": 0.3, "Mo10": 0.33}, "spin_on_the_near_atoms_muB": 0.0, "shift_of_the_oxide's_bands_eV_by_distance_from_that_interface": {"4 Å": 0.06, "7 Å": 0.1, "9 Å": 0.04, "12 Å": 0.03, "14 Å": 0.01}}, "r²SCAN": {"oxide_edges_nearest_the_defect_in_the_clean_stack_eV": {"valence": -2.99, "conduction": 1.39}, "those_edges_as_the_layer_of_defects_shifts_them_eV": {"valence": -2.93, "conduction": 1.44}, "peaks_that_it_adds_in_that_gap": "none found", "bader_electrons_gained_by_the_electrode": -0.98, "bader_charges": {"O246": -1.28, "Al157": 2.59, "Mo14": 0.17, "Mo15": 0.45, "Mo10": 0.46}, "their_changes_from_the_clean_stack": {"Al157": 0.01, "Mo14": 0.28, "Mo15": 0.29, "Mo10": 0.32}, "spin_on_the_near_atoms_muB": 0.0, "shift_of_the_oxide's_bands_eV_by_distance_from_that_interface": {"4 Å": 0.05, "7 Å": 0.09, "9 Å": 0.04, "12 Å": 0.03, "14 Å": 0.01}}, "PBEsol": {"oxide_edges_nearest_the_defect_in_the_clean_stack_eV": {"valence": -2.63, "conduction": 0.98}, "those_edges_as_the_layer_of_defects_shifts_them_eV": {"valence": -2.59, "conduction": 1.03}, "peaks_that_it_adds_in_that_gap": "none found", "bader_electrons_gained_by_the_electrode": -0.93, "bader_charges": {"O246": -1.23, "Al157": 2.53, "Mo14": 0.15, "Mo15": 0.43, "Mo10": 0.46}, "their_changes_from_the_clean_stack": {"Al157": 0.01, "Mo14": 0.27, "Mo15": 0.28, "Mo10": 0.31}, "spin_on_the_near_atoms_muB": 0.0, "shift_of_the_oxide's_bands_eV_by_distance_from_that_interface": {"4 Å": 0.04, "7 Å": 0.07, "9 Å": 0.03, "12 Å": 0.02, "14 Å": 0.0}}}, "run_times": ["survey of an interstitial's places with the learned potential PET-MAD (246 atoms): 228 s on 16 vCPUs (AMD EPYC).", "search of the defect's forms with the learned potential PET-MAD (246 atoms): 366 s on 16 vCPUs (AMD EPYC).", "relaxation with r²SCAN, 9 runs (245 to 246 atoms): 64 to 382 s each on 16 vCPUs (AMD EPYC, Intel Xeon).", "single point with r²SCAN, 4 runs (245 to 246 atoms): 315 to 1,305 s each on 16 vCPUs (AMD EPYC, Intel Xeon).", "relaxations with a learned potential, and not DFT (246 atoms): 9 s on one shared H100.", "single point with HSE06, 2 runs (245 to 246 atoms): 140 to 172 s each on one H200.", "single point with LAK, 2 runs (245 to 246 atoms): 856 to 1,896 s each on 16 vCPUs (AMD EPYC).", "single point with PBEsol, 2 runs (245 to 246 atoms): 399 to 724 s each on 16 vCPUs (AMD EPYC, Intel Xeon)."]}